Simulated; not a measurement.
{"material": "Nb(110) on Ta₂B(101) (CuAl₂ structure)", "family": "metal films on borides", "design": {"metal": "Nb(110)", "substrate": "Ta2B(101)"}, "interface": "Nb(110) on Ta₂B(101) (CuAl₂ structure)", "metal_structure": "bcc", "model": "A clean film on a clean face, at 0 K. It is strained to a common cell with at least six of its atoms to a layer, and never to a smaller one or a multiple of that, even where the two lattices match, so it usually meets the face at many different sites. The work of adhesion is the work to part them, or twice the metal's surface energy if that is less. The contact angle follows from it by the Young–Dupré equation.", "method": "r²SCAN+rVV10 with PAW at 450 eV, in the DFT code. The learned potential PET-MAD searched for the face's reconstruction and the film's placing, and DFT relaxed the lowest that it found, with the ceramic's lower half held and the film's outer layers rigid. There is no dipole correction. Each material's crystal and surface energy, and an insulator's band edges, were calculated once beforehand, and aren't among this design's timed runs.", "check_against_measurements": {"summary": "The work of adhesion was compared with published wetting, mostly read at second hand (Samsonov 1973, Passerone 2006 and 2007, and others). Nearly all is of liquid drops, whose works were divided by 0.78, the median ratio of the liquids' measured tensions to the calculated surface energies. On 18 pairs, changes were 1.21 J/m² off, against 1.36 for predicting none. All 18 were calculated to wet fully, though 13 were measured at over 90°, perhaps on oxidised faces. Each value is then twice the metal's surface energy, whatever the substrate. With one disputed pair, Cu on TiB₂, the method is no better than predicting no change. The height is unchecked. Those pairs are all on TiB₂, ZrB₂ and HfB₂, so the other borides are unchecked, as are films of Sb, Bi and compounds.", "properties": {"work of adhesion": {"bar": "missed, with an error in a change of 1.21 J/m² where at most 0.45 was allowed, and 55% of signs right where 80% were needed", "least_change_taken_as_resolved": "1.3 J/m²"}}}, "known_limit": "The work to part is the strained film's, while the metal's surface energy is the unstrained one. The contact angle, the cap on the work of adhesion and any interface energy therefore mix the two, and may be biased where the strain changes the film's area by over 5%, as it does in this cell. The size of that bias wasn't calculated.", "work_of_adhesion_J_per_m2": 4.52, "work_to_part_J_per_m2": 4.52, "work_to_part_before_sides_relax_J_per_m2": 5.5, "work_to_part_by_PET_MAD_J_per_m2": 4.08, "given_back_as_sides_relax_J_per_m2": {"film": 0.68, "ceramic": 0.3}, "contact_angle_degrees": 35, "metal_surface_energy_J_per_m2": 2.48, "ceramic_surface_energy_mean_of_both_faces_J_per_m2": 3.65, "first_layer_above_highest_ceramic_atom_angstrom": 1.94, "first_layer_to_nearest_ceramic_atom": {"Nb–Ta": {"least_angstrom": 2.55, "mean_angstrom": 2.71, "film_atoms": 6, "film_atoms_near_the_least": 6, "near_means_within_angstrom": 0.35}, "Nb–B": {"least_angstrom": 2.43, "mean_angstrom": 2.93, "film_atoms": 6, "film_atoms_near_the_least": 4, "near_means_within_angstrom": 0.35}}, "in_the_top_angstrom_of_a_cell_of_the_bare_face": "2 Ta and 1 B", "area_angstrom2": 43.6, "film_principal_strains": [0.0118, -0.0655], "angle_as_laid_between_film_shortest_in_plane_bond_and_face_shortest_repeat_degrees": 16.5, "k_mesh": [5, 4, 1], "crystals": ["Ta₂B is indexed in I4/mcm, with a = 5.775 Å, c = 4.853 Å, as DFT relaxed it. It started from the Crystallography Open Database's entry 1511330, which PET-MAD relaxed first."], "structure_relaxed_by_PET_MAD": {"cell_angstrom": [[3.511, 4.586, 0.0], [-5.989, 4.586, 0.0], [0.0, 0.0, 30.123]], "elements": ["Ta", "Ta", "B", "B", "Ta", "Ta", "Ta", "Ta", "B", "B", "Ta", "Ta", "Ta", "Ta", "B", "B", "Ta", "Ta", "Ta", "Ta", "B", "B", "Ta", "Ta", "Ta", "Ta", "B", "B", "Ta", "Ta", "Ta", "Ta", "B", "B", "Ta", "Ta", "Nb", "Nb", "Nb", "Nb", "Nb", "Nb", "Nb", "Nb", "Nb", "Nb", "Nb", "Nb", "Nb", "Nb", "Nb", "Nb", "Nb", "Nb", "Nb", "Nb", "Nb", "Nb", "Nb", "Nb"], "positions_angstrom": [[2.738, 3.954, 5.5], [-2.012, 3.954, 5.5], [0.295, 3.438, 5.976], [-4.455, 3.438, 5.976], [-4.429, 5.758, 6.018], [0.321, 5.758, 6.018], [-2.055, 6.34, 7.234], [-0.816, 1.755, 7.234], [-0.68, 4.171, 7.446], [-5.43, 4.171, 7.446], [1.626, 3.683, 7.908], [-3.124, 3.683, 7.908], [-4.492, 5.802, 9.08], [0.258, 5.802, 9.08], [-2.155, 5.293, 9.565], [-0.916, 0.708, 9.565], [-2.101, 7.669, 9.727], [-0.862, 3.084, 9.727], [1.474, 3.64, 11.003], [-3.254, 3.626, 11.014], [-3.177, 6.03, 11.098], [1.567, 6.04, 11.125], [0.362, 0.975, 11.622], [-0.86, 5.544, 11.645], [-2.225, 7.691, 12.736], [-0.998, 3.094, 12.874], [1.322, 2.567, 13.234], [0.065, 7.211, 13.348], [-3.31, 5.04, 13.424], [1.396, 5.022, 13.477], [0.285, 0.963, 14.747], [-0.999, 5.649, 14.818], [0.232, 3.444, 15.059], [-0.98, 7.998, 14.714], [-3.396, 7.39, 15.148], [-2.135, 2.868, 15.359], [-1.472, 7.998, 17.146], [0.341, 10.204, 17.212], [-2.2, 11.272, 17.276], [-4.992, 11.773, 17.891], [-4.07, 9.096, 17.092], [-3.179, 14.022, 17.478], [-1.151, 6.55, 19.891], [0.637, 8.882, 19.906], [-1.898, 9.585, 19.762], [-4.454, 10.3, 19.936], [-0.143, 11.902, 19.74], [-2.708, 12.634, 19.877], [-1.503, 8.07, 22.293], [0.253, 10.363, 22.293], [-2.329, 11.127, 22.293], [-4.91, 11.891, 22.293], [-4.084, 8.834, 22.293], [-3.155, 14.184, 22.293], [-1.089, 6.541, 24.623], [0.666, 8.834, 24.623], [-1.916, 9.598, 24.623], [-4.497, 10.363, 24.623], [-0.16, 11.891, 24.623], [-2.742, 12.656, 24.623]]}, "structure_relaxed_by_DFT": {"cell_angstrom": [[3.511, 4.586, 0.0], [-5.989, 4.586, 0.0], [0.0, 0.0, 30.123]], "elements": ["Ta", "Ta", "B", "B", "Ta", "Ta", "Ta", "Ta", "B", "B", "Ta", "Ta", "Ta", "Ta", "B", "B", "Ta", "Ta", "Ta", "Ta", "B", "B", "Ta", "Ta", "Ta", "Ta", "B", "B", "Ta", "Ta", "Ta", "Ta", "B", "B", "Ta", "Ta", "Nb", "Nb", "Nb", "Nb", "Nb", "Nb", "Nb", "Nb", "Nb", "Nb", "Nb", "Nb", "Nb", "Nb", "Nb", "Nb", "Nb", "Nb", "Nb", "Nb", "Nb", "Nb", "Nb", "Nb"], "positions_angstrom": [[2.738, 3.954, 5.5], [-2.012, 3.954, 5.5], [0.295, 3.438, 5.976], [-4.455, 3.438, 5.976], [-4.429, 5.758, 6.018], [0.321, 5.758, 6.018], [-2.055, 6.34, 7.234], [-0.816, 1.755, 7.234], [-0.68, 4.171, 7.446], [-5.43, 4.171, 7.446], [1.626, 3.683, 7.908], [-3.124, 3.683, 7.908], [-4.492, 5.802, 9.08], [0.258, 5.802, 9.08], [-2.155, 5.293, 9.565], [-0.916, 0.708, 9.565], [-2.101, 7.669, 9.727], [-0.862, 3.084, 9.727], [1.47, 3.666, 10.978], [-3.256, 3.648, 11.008], [-3.23, 6.069, 11.145], [1.531, 6.079, 11.175], [0.339, 0.964, 11.594], [-0.888, 5.536, 11.627], [-2.191, 7.688, 12.719], [-0.931, 3.095, 12.883], [1.418, 2.503, 13.084], [0.096, 7.186, 13.293], [-3.297, 5.02, 13.42], [1.409, 4.963, 13.478], [0.287, 1.002, 14.691], [-0.978, 5.657, 14.786], [0.161, 3.503, 15.193], [-0.992, 8.011, 14.701], [-3.421, 7.38, 15.102], [-2.152, 2.851, 15.342], [-1.525, 7.962, 17.074], [0.289, 10.135, 17.111], [-2.246, 11.231, 17.243], [-5.051, 11.77, 17.849], [-4.152, 9.088, 16.987], [-3.239, 13.998, 17.417], [-1.194, 6.52, 19.836], [0.586, 8.862, 19.85], [-1.944, 9.562, 19.705], [-4.471, 10.285, 19.849], [-0.182, 11.874, 19.679], [-2.736, 12.62, 19.788], [-1.537, 8.046, 22.192], [0.219, 10.339, 22.192], [-2.363, 11.103, 22.192], [-4.944, 11.867, 22.192], [-4.118, 8.81, 22.192], [-3.189, 14.16, 22.192], [-1.124, 6.518, 24.523], [0.632, 8.81, 24.523], [-1.95, 9.575, 24.523], [-4.531, 10.339, 24.523], [-0.194, 11.867, 24.523], [-2.776, 12.632, 24.523]]}, "run_times": ["search of a film's placings with PET-MAD (60 atoms): 41 s on 16 vCPUs (AMD EPYC).", "r²SCAN+rVV10 relaxation of a slab, 5 runs (24 to 60 atoms): 28 to 285 s each on 16 vCPUs (AMD EPYC)."]}